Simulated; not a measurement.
{"formula": "Bi2NiO6", "space_group": "Pnnm", "property": "infrared spectrum", "method": {"name": "PBEsol+U (U = 6.2 eV on Ni), from the harmonic vibrations at Γ and the Born charges", "program": "dft", "known_error": "In our tests of r²SCAN on 200 measured infrared and Raman lines of 41 crystals, half of the frequencies were within 1.6% and nine in ten within 7%, soft ones worst, but no intensity was compared with a measurement; none of those tests was on a magnet or was in PBEsol+U."}, "notes": ["By symmetry, the optical modes are 6Ag + 6B1g + 6B2g + 6B3g, seen in Raman spectra alone; 5B1u + 8B2u + 8B3u, seen in infrared spectra alone; and 6Au, seen in neither.", "Only a few kinds of bond are examined in naming a mode's motion, so it may also stretch others.", "The magnetic order has less symmetry than the atoms, and the modes are averaged over its domains, so any splitting that it causes is left out.", "The lines are at their harmonic, transverse frequencies. Stability away from Γ wasn't calculated. Intensities are areas, averaged over directions and for a mole of the formula as it's written. A relative one has the largest as 100, and is null where symmetry forbids the line. Brackets give the direction of the field that is absorbed. Only the main shares of the kinetic energy are given.", "The values leave out spin–orbit coupling.", "The remaining notes are on the crystal's structure and ground state.", "In our tests on oxides of divalent Mn or Ni, the gap in r²SCAN with a U was mostly too narrow, by up to 1.8 eV.", "r²SCAN+U can choose the wrong magnetic order, or give one to a crystal that really has none."], "caution": "Some of these results are doubtful; see the notes after them.", "structure": {"cell": {"a": 4.893, "b": 5.418, "c": 8.948}, "sites": [["Bi", "4e", 0, 0, 0.1867], ["Ni", "2c", 0, 0.5, 0], ["O", "4g", 0.1968, 0.178, 0], ["O", "8h", 0.2313, 0.6646, 0.1632]], "relaxed_in": "r²SCAN+U (U = 2.4 eV on Ni)", "starting_structure": "a calculated one from the Alexandria database"}, "values": {"infrared_active_lines": 21, "strongest_line_cm-1": null}, "ground_state": {"method": "r²SCAN+U", "program": "dft", "energy_above_hull_meV_per_atom": 45, "magnetic_order": "antiferromagnetic"}, "notes_on_the_results": {"notes": ["In r²SCAN+U the gap is under 0.3 eV, so the crystal was relaxed again in PBEsol+U, with a U of 6.2 eV on Ni. These results are for that crystal, and the structure that is given is the one from which it began. The new cell is 0.4% larger, and its gap on the k-mesh is 0.23 eV. In PBEsol+U the least direct gap is only 0.30 eV, just under our limit of 0.3 eV, below which the response to a field may not be converged. So the spectrum's numbers are only as calculated, and none but the number of lines counts as a value.", "The second strongest line, at 379 cm⁻¹, is 80% as strong as the strongest, so a small error could make them change places.", "The Born charges, as means over directions and each element's atoms, are 5.08 for Bi, 1.79 for Ni and −1.99 for O. A line's dipole needn't follow from the mean Born charges, since their principal values run from 4.22 to 6.11 for Bi, from 1.02 to 2.22 for Ni and from −3.09 to −0.96 for O.", "The highest longitudinal wave lies at 599 cm⁻¹.", "The remaining notes are on the crystal's structure and ground state.", "Another structure of this formula, one from the Materials Project in space group P4_2/mnm, lies 32 meV per atom below the crystal.", "The ground state's band edges weren't searched for again with spin–orbit coupling, so its gap with that may be too wide."]}, "run_times": {"this_property": ["PBEsol+U single point, 2 runs (36 atoms, 24 k-points, spin-polarised): 21 to 22 s each on 4 vCPUs (AMD EPYC).", "PBEsol+U single point, 2 runs (36 atoms, spin-polarised): 16 s (96 k-points) and 16 s (90 k-points) on 16 vCPUs (AMD EPYC).", "PBEsol+U search for the lowest filling of the orbitals (36 atoms, 8 k-points, spin-polarised, light settings): 29 s on 4 vCPUs (AMD EPYC).", "PBEsol+U relaxation (36 atoms, 54 k-points, spin-polarised, 5 steps): 25 s on 16 vCPUs (AMD EPYC).", "PBEsol+U single point with band energies, 2 runs (36 atoms, 90 k-points, spin-polarised): 72 s (bands at 69 k-points) and 76 s (bands at 11 k-points) on 16 vCPUs (Intel Xeon).", "PBEsol+U DFPT Γ-point phonons, permittivity and Born charges with their ground state (36 atoms, 90 k-points, 768-point k-mesh for the field's response in a reduced basis, spin-polarised): 4.7 h on 32 vCPUs (Intel Xeon).", "Together these used 151 vCPU-hours."]}}